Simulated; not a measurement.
{"formula": "K2TcBrCl5", "space_group": "I4mm", "property": "magnetic ordering temperature, exchange couplings and magnons", "method": {"name": "r²SCAN+rVV10 fit to collinear orders' energies, with a classical Monte Carlo", "program": "The DFT code and UppASD 6.0.2", "known_error": "On insulators in our tests, it came within a quarter of the measured ordering temperature for 8 of 17, and was mostly too high."}, "notes": ["The couplings are from the energies of collinear orders, with the relaxed crystal held. 10 runs were made, in cells of up to 36 atoms. The k-meshes have 12 to 36 points.", "The magnons are from linear spin-wave theory without anisotropy.", "The Curie–Weiss temperature is much rougher than an ordering temperature, and can have the wrong sign where couplings compete.", "A coupling's neighbours are the number of such pairs that an atom of its first site has, on average.", "With the same couplings, quantum spins S would have mean-field and Curie–Weiss temperatures (S + 1)/S times as large as these classical ones.", "The remaining notes are on the crystal's structure and ground state.", "Without a U, the gap in r²SCAN+rVV10 of a compound with moments on an open d shell can be several times too narrow.", "r²SCAN+rVV10 can choose the wrong magnetic order, or give one to a crystal that really has none."], "caution": "Some of these results are doubtful; see the notes after them.", "structure": {"cell": {"a": 6.92, "c": 9.907}, "sites": [["K", "4b", 0, 0.5, 0], ["Tc", "2a", 0, 0, 0.2491], ["Br", "2a", 0, 0, 0.5018], ["Cl", "2a", 0, 0, 0.0101], ["Cl", "8c", 0.2407, 0.2407, 0.2509]], "relaxed_in": "r²SCAN+rVV10", "starting_structure": "a calculated one from the Alexandria database"}, "values": {"neel_temperature_K": 17, "mean_field_temperature_K": 31, "curie_weiss_temperature_K": -78, "model_keeps_the_order": true, "magnon_bandwidth_meV": 9.4, "fastest_magnon_speed_km_per_s": 7.1, "slowest_magnon_speed_km_per_s": 1.9, "mean_spins_with_what_they_induce_μB": {"Tc": 3.0}, "chief_couplings": [{"pair": "Tc–Tc", "distance_Å": 6.92, "neighbours": 4, "spins": "parallel", "J_meV": -1.52}, {"pair": "Tc–Tc", "distance_Å": 6.96, "neighbours": 8, "spins": "opposed", "J_meV": -1.77}]}, "ground_state": {"method": "r²SCAN+rVV10", "program": "dft", "energy_above_hull_meV_per_atom": 5, "magnetic_order": "antiferromagnetic"}, "notes_on_the_results": {"notes": ["They are fitted to E = −Σ J e·e over pairs of unit vectors, so a positive J favours parallel spins. There are 2 couplings, out to 7.0 Å, which take in those of longer bonds. The fit misses the energies by 0.03 meV per spin, where those energies span 14 meV per spin.", "All of one atom's couplings add up to: Tc +8.07 meV. In such a sum each counts as positive where it favours this order. In the model, parallel spins lie 14 meV per spin above this order, with the structure held.", "In the model this order is stable against every small turn, so no spiral, canting or other order lies lower.", "Couplings that oppose this order cancel 43% of those that favour it. The Monte Carlo's figure is sensitive to errors in that share."]}, "run_times": {"this_property": ["r²SCAN+rVV10 single point, 2 runs (18 atoms, 36 k-points, spin-polarised): 20 to 52 s each on 4 vCPUs (Intel Xeon).", "r²SCAN+rVV10 single point, 8 runs (spin-polarised): from 6 s (18 atoms, 24 k-points) to 30 s (36 atoms, 12 k-points) on 16 vCPUs, summing to 2.0 min.", "UppASD, classical Heisenberg Monte Carlo temperature scan with the model's ground state and spin waves (2 spins and 12 couplings per cell, supercells of some thousands of spins): 15 s on 16 vCPUs (AMD EPYC).", "Together these used 41 vCPU-minutes."]}}